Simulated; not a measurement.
{"material": "amorphous SiO₂/largely crystalline HfO₂ with an oxide layer of 50% Mg and 50% V, at 3.6×10¹⁴ cations/cm²", "family": "thinner and thicker dipole layers between amorphous silica and largely crystalline hafnia", "design": {"dopant": "V", "codopant": "Mg", "share": 50, "cations": 4}, "added_cations_1e14_per_cm2": {"Mg": 1.81, "V": 1.81}, "method": "Learned potentials made this structure. NEP89 quenched the two films, and PET-MAD relaxed them, and then, with every mass set to 25 u, melted the middle of the stack at 5000 K, held it at 3200 K for 4.5 ps, cooled it to 1400 K in 9 ps and then to 100 K, and relaxed it. r²SCAN at 500 eV (PAW, Γ point, dipole correction) then relaxed it for up to 12 steps, towards 0.12 eV/Å. Atoms tagged 0 stayed where the potentials put them, and those tagged 2 moved as one body. The undoped stacks' and crystalline oxides' values were calculated beforehand in the DFT code, with the same PAW files. A threshold shift is the vacuum step of a blank, which is the same stack with a layer of HfO₂, less this stack's. The blank's layer has as many cations as this one. What HSE06 adds to the blank is taken from a blank with eight. No cell was tested for whether bonds still join the silica to the hafnia.", "check_against_measurements": "At this dose the method failed its check. With La, Al and Y, mean shifts from the blank were 0.165 V off, where predicting no shift gives 0.166, though the three came out in the measured order. From the stack with no layer, which wasn't the check's zero, they were 0.05 V off. The measured values were interpolated or scaled from other doses, and the other elements and quantities are unchecked at this one. Measured with Mg alone, in other stacks: −0.2 V (Ritzenthaler et al., ICICDT 2015) and −0.5 V (Sato et al., VLSI Symposium 2008), both at unknown doses. No measured shift was compared for V.", "limits": "There is no silicon channel, gate metal or fixed charge, and the layer was put at the interface by hand. The potentials have no explicit long-range electrostatics. PET-MAD's energies favour large dipoles more than r²SCAN's do, so it probably exaggerates differences between layers. The slab's free faces can set its gap. The melt's height is fixed by an assumed volume for each oxide, which the added thickness mostly repeats.", "note": "This is one small glass. Its step scatters from glass to glass by 0.6 to 1.2 V, depending on the layer, so only the mean of many is a prediction. A state's shares are as the DFT code divides it among the atoms, and another division would give other shares.", "zero_of_the_shifts": "The blank only adds HfO₂ to HfO₂, which should shift nothing, yet its vacuum step lies 0.21 ± 0.05 V from that of the stack with no layer, for an unknown cause. So the zero of these shifts is unsure by about that much, and those from the blank were mostly more negative than the measured ones. This layer's mean shift is negative from the blank and positive from the stack with no layer, so the calculation doesn't show which way it moves a threshold.", "threshold_shift_of_all_cells_V": {"mean": -0.188, "standard_error": 0.069, "cells": 125, "mean_from_the_stack_with_no_layer": 0.022}, "r2SCAN": {"vacuum_step_hafnia_less_silica_eV": -0.851, "slab_gap_eV": 2.161, "highest_filled_state_shares": {"O": 0.92, "Si": 0.0, "Hf": 0.04, "V": 0.03, "Mg": 0.01}, "lowest_empty_state_shares": {"O": 0.28, "Si": 0.02, "Hf": 0.02, "V": 0.69, "Mg": 0.0}, "threshold_shift_V": -0.881, "largest_force_left_eV_per_angstrom": 0.082, "dopants": {"Mg": {"effective_coordination_number": 4.67, "oxygen_bond_angstrom": 2.024, "share_of_its_oxygens_on_Si": 0.2, "share_of_its_oxygens_on_Hf": 0.7}, "V": {"effective_coordination_number": 3.92, "oxygen_bond_angstrom": 1.704, "share_of_its_oxygens_on_Si": 0.25, "share_of_its_oxygens_on_Hf": 0.62}}, "Si_O_Si_bridges": 46, "oxygens_on_one_Si": 4, "O_O_bonds": 0}, "structure_from_the_learned_potentials": {"cell_angstrom": [10.5, 10.5, 28.0], "elements": "O O O O Si O O Si Si Si O O Si O O O O Si Si O O O O O Si Si O Si O O O O O Si Si Si O Si Si Si Si O O O O O O Si O O O O O O O O O O Si Si Si O O Si O O Si O O O Si O O O O O Hf O O Hf O O O O Hf O O O O O O O Hf O Hf O Hf O O Hf O O Hf Hf Hf Hf O Hf Hf O O Hf O O Hf O O O O O O Hf Hf O Hf O O O O O Hf Hf Hf O O Hf O Hf O O Hf O O O V Mg O O O V O O Mg O O", "tags": "10110100000110001001000101100101011111111000110110010101111011101001000121111222212212211111221112221112111221121212212121112112121222221221122211111111111", "positions_angstrom": [[1.922, 6.557, 10.767], [8.428, 9.501, 7.527], [1.175, 2.502, 9.816], [0.819, 6.097, 13.15], [6.46, 1.243, 6.05], [7.44, 5.318, 10.665], [7.334, 5.438, 5.767], [0.918, 10.482, 6.564], [5.293, 10.36, 8.295], [8.407, 6.592, 6.225], [3.147, 2.494, 6.133], [9.166, 4.794, 12.634], [7.818, 8.683, 11.447], [2.041, 4.934, 6.103], [6.105, 4.55, 8.017], [6.341, 0.931, 7.642], [5.11, 10.205, 9.875], [0.314, 2.493, 8.377], [7.405, 8.448, 8.222], [1.854, 9.785, 10.09], [0.814, 1.424, 7.287], [8.409, 8.034, 5.395], [5.873, 8.886, 7.833], [4.878, 5.125, 10.345], [0.693, 5.272, 6.971], [5.131, 10.032, 11.483], [5.384, 1.051, 11.976], [3.574, 0.929, 6.178], [9.287, 2.164, 8.77], [5.196, 2.652, 9.715], [3.861, 0.274, 7.654], [3.658, 9.62, 12.016], [2.281, 0.068, 5.666], [0.478, 9.451, 9.302], [1.865, 7.006, 12.328], [0.132, 4.6, 13.326], [6.263, 3.431, 11.934], [0.675, 6.54, 9.702], [8.986, 1.305, 10.118], [8.813, 5.757, 11.378], [2.115, 9.929, 11.67], [7.872, 6.982, 7.718], [10.147, 10.115, 5.616], [5.003, 0.852, 5.38], [6.239, 8.944, 11.982], [10.473, 7.985, 9.707], [0.218, 3.897, 7.636], [6.082, 2.122, 10.992], [1.598, 0.93, 12.037], [9.927, 5.966, 6.2], [1.153, 6.205, 8.199], [5.837, 5.931, 12.718], [7.592, 0.254, 5.39], [1.322, 8.591, 12.345], [3.555, 4.084, 8.144], [8.74, 9.739, 12.184], [3.279, 6.873, 13.104], [7.409, 1.382, 10.407], [0.803, 2.246, 11.42], [6.264, 4.364, 6.385], [6.077, 4.961, 11.442], [9.797, 10.442, 9.75], [10.02, 5.573, 10.3], [4.898, 4.13, 9.057], [9.711, 1.954, 11.417], [6.743, 2.852, 5.935], [3.355, 4.049, 6.518], [1.007, 3.511, 12.436], [0.94, 9.397, 7.768], [4.732, 4.597, 5.83], [8.635, 9.6, 5.917], [7.607, 8.581, 9.829], [4.592, 9.51, 20.804], [5.742, 7.917, 19.005], [9.044, 2.521, 17.114], [6.065, 0.898, 18.347], [9.836, 4.361, 16.788], [7.361, 0.763, 22.564], [2.063, 9.508, 20.598], [0.821, 2.51, 22.187], [7.36, 7.766, 22.576], [8.85, 8.35, 14.932], [7.36, 4.258, 22.57], [4.917, 4.264, 22.613], [5.097, 1.109, 16.527], [4.917, 7.758, 22.615], [4.596, 2.512, 20.799], [8.545, 7.811, 18.947], [8.449, 0.71, 19.043], [8.191, 4.34, 18.95], [5.254, 7.576, 15.017], [5.384, 9.526, 16.909], [6.066, 2.51, 22.193], [9.839, 9.509, 20.807], [4.367, 4.306, 16.952], [6.411, 0.574, 15.144], [6.997, 9.206, 15.411], [4.919, 0.762, 22.615], [7.312, 6.018, 20.615], [6.064, 9.51, 22.196], [0.899, 3.984, 18.036], [2.961, 7.743, 18.909], [7.485, 2.438, 18.425], [0.815, 6.01, 22.189], [2.08, 2.286, 18.427], [1.818, 9.711, 18.548], [1.412, 0.932, 16.714], [3.478, 7.76, 21.084], [6.06, 6.011, 22.196], [3.31, 4.232, 18.865], [0.315, 6.395, 17.338], [8.725, 7.762, 21.098], [3.486, 2.514, 16.856], [7.31, 9.512, 20.611], [7.26, 6.22, 18.476], [4.594, 6.012, 20.796], [10.173, 4.264, 22.617], [7.134, 7.819, 16.952], [2.114, 7.763, 22.562], [2.792, 9.058, 16.767], [9.841, 6.014, 20.803], [1.893, 5.856, 18.42], [6.988, 9.543, 18.501], [3.296, 0.671, 18.915], [3.48, 4.261, 21.081], [8.24, 9.938, 16.864], [5.518, 5.786, 17.659], [2.067, 2.513, 20.598], [6.026, 3.056, 17.024], [2.114, 4.257, 22.555], [4.51, 7.692, 17.432], [3.482, 0.76, 21.081], [8.728, 4.262, 21.096], [10.174, 0.762, 22.616], [9.843, 2.514, 20.803], [0.819, 9.508, 22.188], [3.148, 6.057, 16.908], [8.731, 0.761, 21.093], [2.114, 0.758, 22.552], [1.024, 9.822, 14.541], [9.324, 7.834, 16.893], [2.064, 6.017, 20.602], [10.172, 7.758, 22.62], [7.316, 2.516, 20.609], [4.705, 6.34, 13.995], [10.0, 9.058, 13.496], [10.478, 4.268, 14.89], [0.144, 9.146, 17.631], [8.517, 7.257, 11.919], [2.178, 10.31, 15.646], [0.717, 0.901, 18.987], [3.604, 0.5, 15.094], [9.817, 0.597, 17.56], [8.46, 5.792, 16.828], [4.481, 4.96, 14.907]]}, "structure_after_r2SCAN": {"cell_angstrom": [10.5, 10.5, 28.0], "elements": "O O O O Si O O Si Si Si O O Si O O O O Si Si O O O O O Si Si O Si O O O O O Si Si Si O Si Si Si Si O O O O O O Si O O O O O O O O O O Si Si Si O O Si O O Si O O O Si O O O O O Hf O O Hf O O O O Hf O O O O O O O Hf O Hf O Hf O O Hf O O Hf Hf Hf Hf O Hf Hf O O Hf O O Hf O O O O O O Hf Hf O Hf O O O O O Hf Hf Hf O O Hf O Hf O O Hf O O O V Mg O O O V O O Mg O O", "tags": "10110100000110001001000101100101011111111000110110010101111011101001000121111222212212211111221112221112111221121212212121112112121222221221122211111111111", "positions_angstrom": [[1.941, 6.607, 10.707], [8.428, 9.501, 7.527], [1.19, 2.548, 9.79], [0.846, 6.164, 13.093], [6.46, 1.243, 6.05], [7.475, 5.346, 10.597], [7.334, 5.438, 5.767], [0.918, 10.482, 6.564], [5.293, 10.36, 8.295], [8.407, 6.592, 6.225], [3.147, 2.494, 6.133], [9.178, 4.858, 12.602], [7.808, 8.724, 11.415], [2.041, 4.934, 6.103], [6.105, 4.55, 8.017], [6.341, 0.931, 7.642], [5.121, 10.224, 9.874], [0.314, 2.493, 8.377], [7.405, 8.448, 8.222], [1.879, 9.813, 10.065], [0.814, 1.424, 7.287], [8.409, 8.034, 5.395], [5.873, 8.886, 7.833], [4.887, 5.158, 10.315], [0.693, 5.272, 6.971], [5.138, 10.088, 11.482], [5.389, 1.104, 11.969], [3.574, 0.929, 6.178], [9.287, 2.164, 8.77], [5.196, 2.666, 9.723], [3.861, 0.274, 7.654], [3.668, 9.672, 12.008], [2.281, 0.068, 5.666], [0.492, 9.475, 9.302], [1.869, 7.074, 12.256], [0.152, 4.674, 13.275], [6.274, 3.502, 11.918], [0.674, 6.574, 9.68], [8.998, 1.319, 10.133], [8.824, 5.807, 11.342], [2.135, 9.991, 11.642], [7.872, 6.982, 7.718], [10.147, 10.115, 5.616], [5.003, 0.852, 5.38], [6.253, 9.015, 12.01], [10.464, 8.014, 9.695], [0.218, 3.897, 7.636], [6.103, 2.176, 11.001], [1.656, 1.009, 11.968], [9.927, 5.966, 6.2], [1.153, 6.205, 8.199], [5.921, 6.07, 12.598], [7.592, 0.254, 5.39], [1.322, 8.649, 12.29], [3.555, 4.084, 8.144], [8.733, 9.845, 12.037], [3.32, 6.978, 12.95], [7.42, 1.428, 10.416], [0.827, 2.31, 11.392], [6.264, 4.364, 6.385], [6.112, 5.017, 11.38], [9.822, 10.472, 9.733], [10.032, 5.603, 10.276], [4.898, 4.13, 9.057], [9.743, 1.988, 11.409], [6.743, 2.852, 5.935], [3.355, 4.049, 6.518], [1.028, 3.581, 12.395], [0.94, 9.397, 7.768], [4.732, 4.597, 5.83], [8.635, 9.6, 5.917], [7.566, 8.593, 9.816], [4.555, 9.764, 20.535], [5.7, 8.155, 18.752], [8.991, 2.727, 16.876], [6.028, 1.124, 18.083], [9.755, 4.589, 16.682], [7.324, 1.017, 22.294], [2.026, 9.762, 20.328], [0.784, 2.764, 21.917], [7.324, 8.02, 22.306], [8.809, 8.553, 14.71], [7.323, 4.513, 22.301], [4.88, 4.518, 22.343], [5.047, 1.343, 16.282], [4.88, 8.012, 22.346], [4.559, 2.766, 20.53], [8.508, 8.064, 18.686], [8.406, 0.942, 18.779], [8.21, 4.582, 18.651], [5.254, 7.756, 14.824], [5.338, 9.757, 16.64], [6.029, 2.764, 21.923], [9.802, 9.763, 20.538], [4.33, 4.534, 16.738], [6.371, 0.815, 14.916], [6.957, 9.443, 15.17], [4.882, 1.016, 22.346], [7.275, 6.273, 20.345], [6.027, 9.764, 21.926], [0.849, 4.235, 17.873], [2.93, 7.994, 18.639], [7.439, 2.662, 18.172], [0.778, 6.264, 21.919], [2.028, 2.529, 18.169], [1.787, 9.961, 18.28], [1.386, 1.172, 16.483], [3.441, 8.014, 20.814], [6.023, 6.265, 21.926], [3.287, 4.485, 18.607], [0.271, 6.633, 17.129], [8.688, 8.016, 20.828], [3.436, 2.757, 16.597], [7.273, 9.766, 20.341], [7.218, 6.47, 18.215], [4.558, 6.266, 20.526], [10.136, 4.518, 22.348], [7.085, 8.066, 16.712], [2.077, 8.017, 22.292], [2.754, 9.309, 16.487], [9.804, 6.268, 20.533], [1.868, 6.107, 18.165], [6.949, 9.78, 18.25], [3.262, 0.92, 18.637], [3.444, 4.515, 20.811], [8.203, 10.167, 16.611], [5.489, 6.028, 17.397], [2.03, 2.767, 20.328], [5.978, 3.287, 16.8], [2.077, 4.511, 22.286], [4.484, 7.926, 17.177], [3.446, 1.014, 20.812], [8.692, 4.516, 20.826], [10.137, 1.016, 22.346], [9.806, 2.768, 20.534], [0.782, 9.762, 21.918], [3.109, 6.292, 16.641], [8.694, 1.016, 20.823], [2.077, 1.012, 22.282], [0.97, 10.12, 14.287], [9.288, 8.067, 16.658], [2.028, 6.271, 20.333], [10.135, 8.012, 22.35], [7.279, 2.77, 20.34], [4.752, 6.493, 13.823], [10.003, 9.228, 13.34], [10.513, 4.368, 14.836], [0.12, 9.392, 17.362], [8.523, 7.31, 11.878], [2.139, 10.571, 15.391], [0.675, 1.146, 18.741], [3.552, 0.755, 14.817], [9.773, 0.822, 17.306], [8.42, 6.057, 16.579], [4.482, 5.105, 14.689]]}, "run_times": ["melt and quench of 2 cells with the learned potential PET-MAD, 64 runs (155 atoms): 1,816 to 5,618 s each on 4 vCPUs (AMD EPYC, Intel Xeon).", "r²SCAN relaxation, 128 runs (155 atoms): 90 to 798 s each on 16 vCPUs (AMD EPYC, Intel Xeon).", "HSE06 single point, 4 runs (155 atoms): 434 to 780 s each on 16 vCPUs (AMD EPYC)."]}